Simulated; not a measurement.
{"reaction": "[Li(OMe)]2 → 2 Li(OMe)", "what": "Splitting the dimer of methoxolithium, in the gas", "ligands": {"OMe": "methoxo"}, "about": "Each species is calculated as one uncharged molecule in vacuum, in its lowest form found, whatever its form in a real solid, liquid or vapour. Molecules are chosen to fill series, and some have never been made.", "series": ["Splitting the dimer of M(OMe), in the gas", "Splitting the dimer of LiZ, in the gas"], "method": {"program": "The DFT code, in Gaussian basis sets, with all electrons and scalar relativity (X2C).", "structures": "Shapes, conformers and spins were searched with the learned potential OrbMol-v2. The lowest few of each spin were then relaxed in PBE0-D3(BJ), which also gave the harmonic vibrations. That used x2c-TZVPPall on C and H, and the energies' basis on other atoms.", "energies": "Single points on those structures, each with a search for lower electronic states, in x2c-TZVPPall (quadruple zeta from K on) with added diffuse functions, and with no counterpoise correction. Open shells are unrestricted, and so is a singlet where that lowers it. Each species has the spin that is lowest in ωB97M-V, which is the main method. ωB97M(2) is a double hybrid.", "CCSD(T)": "On restricted Hartree–Fock orbitals, in x2c-TZVPPall, plus MP2's change on going to x2c-QZVPPall with added diffuse functions. Hf to Hg instead have cc-pwCVTZ-PP and cc-pwCVQZ-PP, with core potentials. The valence is correlated, with any shells just under it, and the rest is frozen. It isn't extrapolated to a complete basis.", "thermal_terms": "An ideal gas at 1 bar, of rigid rotors with PBE0-D3(BJ)'s unscaled harmonic vibrations. The entropy of modes under about 100 cm⁻¹ is damped by Grimme's formula. Only one conformer counts, so entropies and free energies of floppy molecules are rough. All the methods share these terms, and the spin–orbit shift.", "charges_and_bond_orders": "Intrinsic charges and spin populations come from the DFT code's own form of intrinsic atomic orbitals, and bond orders are Wiberg–Mayer indices in similar orbitals.", "spin_orbit_coupling": "Only degenerate radicals' first-order lowering is counted, from their PBE0 orbitals, or for a free atom from the DFT code's built-in PBE atom."}, "check_against_measurements": "This reaction counts as unchecked, as the check had too few cases like it. On 20 measured enthalpies of splitting dimers (halides of Li, Na, K, Al, Ga, In, Sn and Fe, and Al2Me6), ωB97M-V is off by a mean of 5 kJ/mol (3.1%), and passes the marks that were set beforehand.", "check_of_the_search": "Of 139 random reactions that were searched again, with 2.5 times the effort and other random starts, 0 of 263 species and 2 of 32 saddles came out over 4 kJ/mol lower. The largest fall in a barrier was 41 kJ/mol (13%). The reaction enthalpies moved by a mean of 0.1 kJ/mol (0.04%). That leaves out 1 whose repeat hadn't ended.", "products_less_reactants": {"enthalpy_at_298_K_kJ_per_mol": {"ωB97M-V": 234.1, "PBE0-D3(BJ)": 237.8, "r²SCAN-D4": 234.4, "ωB97M(2)": 235.3, "CCSD(T)": 239.8}, "agreement": "The 5 values agree on its sign. They span 6 kJ/mol, or 2% of ωB97M-V's.", "its_parts_kJ_per_mol": {"ωB97M-V electronic energy": 240.5, "spin–orbit shift": 0.0, "PBE0-D3(BJ) zero-point energy": -6.9, "heating to 298 K": 0.4}, "PBE0-D3(BJ)_entropy_at_298_K_J_per_mol_K": 133, "ωB97M-V_Gibbs_energy_at_1_bar_kJ_per_mol": {"298 K": 194, "500 K": 165, "700 K": 136}, "D3(BJ)_dispersion's_part_of_PBE0's_value_kJ_per_mol": 7.0}, "ceilings_on_the_rate": {"method": "A rough ceiling, as no path was searched: the equilibrium constant, times the rate at which the two products would rejoin if every collision of hard spheres 5 Å across did so, and at most kT/h. A barrier to rejoining, a change of spin or the need to line up makes the real rate lower, perhaps by powers of ten. It's the forward rate alone, in the high-pressure limit, so a small molecule at a reactor's pressure can be far slower, and a surface far faster. The rates aren't checked against measurements, and an error of 10 kJ/mol changes one 8-fold at 300 °C. The methods share their entropies, whose error can be tenfold too, and isn't in the spread.", "200 °C": {"log10_of_the_rate_per_s": {"ωB97M-V": -9.0, "PBE0-D3(BJ)": -9.4, "r²SCAN-D4": -9.0, "ωB97M(2)": -9.1, "CCSD(T)": -9.6}, "spread_across_methods_in_powers_of_ten": 0.6, "in_ωB97M-V": {"set_by": "the products' parting", "ΔH_kJ_per_mol": 232, "log10_of_the_prefactor_of_exp(−ΔH/RT)_per_s": 16.6}}, "300 °C": {"log10_of_the_rate_per_s": {"ωB97M-V": -4.4, "PBE0-D3(BJ)": -4.8, "r²SCAN-D4": -4.5, "ωB97M(2)": -4.6, "CCSD(T)": -5.0}, "spread_across_methods_in_powers_of_ten": 0.5, "in_ωB97M-V": {"set_by": "the products' parting", "ΔH_kJ_per_mol": 230, "log10_of_the_prefactor_of_exp(−ΔH/RT)_per_s": 16.5}}, "400 °C": {"log10_of_the_rate_per_s": {"ωB97M-V": -1.3, "PBE0-D3(BJ)": -1.5, "r²SCAN-D4": -1.3, "ωB97M(2)": -1.3, "CCSD(T)": -1.7}, "spread_across_methods_in_powers_of_ten": 0.4, "in_ωB97M-V": {"set_by": "the products' parting", "ΔH_kJ_per_mol": 229, "log10_of_the_prefactor_of_exp(−ΔH/RT)_per_s": 16.5}}}, "species": [{"species": "[Li(OMe)]2", "name": "methoxolithium dimer", "formula": "C2H6Li2O2", "spin": "singlet", "starts_relaxed": {"by the learned potential": 56, "by DFT, until clearly higher": 1}, "in_PBE0-D3(BJ)": {"bonds_to_the_centre": [{"ligand": "OMe", "count": 2, "binds": "bridging", "distances_Å": {"Li–O": [1.769, 1.771]}, "sum_of_those_bonds'_orders": 0.28, "ligand's_intrinsic_charge_e": -0.88}], "angles_degrees": {"O–Li–O": [102]}, "distance_between_the_centres_Å": 2.229, "bond_order_between_the_centres": 0.0, "centre's_charge_e": {"intrinsic": 0.88, "Bader": 0.9}, "dipole_moment_D": 0.01, "highest_filled_level_eV": -6.12, "orbital_gap_eV": 5.64, "zero_point_energy_kJ_per_mol": 223.2, "entropy_at_298_K_J_per_mol_K": 371, "strongest_harmonic_infrared_bands_[cm⁻¹,km/mol]": [[550, 245], [658, 222], [1191, 612], [2930, 364], [2967, 398]], "atoms_Å": "Li 0.000 0.000 0.000; C 1.835 -2.337 -0.080; O 0.962 -1.380 -0.553; H 1.419 -2.906 0.768; H 2.786 -1.905 0.270; H 2.101 -3.084 -0.846; Li 0.184 -0.852 -2.052; C -1.653 1.484 -1.969; O -0.780 0.526 -1.497; H -1.258 2.018 -2.850; H -2.623 1.058 -2.272; H -1.878 2.260 -1.219"}}, {"species": "Li(OMe)", "name": "methoxolithium", "formula": "CH3LiO", "spin": "singlet", "starts_relaxed": {"by the learned potential": 24, "by DFT, until clearly higher": 3}, "in_PBE0-D3(BJ)": {"bonds_to_the_centre": [{"ligand": "OMe", "count": 1, "distances_Å": {"Li–O": 1.58}, "bond_order": 0.26, "relaxed_force_constant_N_per_m": 263, "ligand's_intrinsic_charge_e": -0.93}], "centre's_charge_e": {"intrinsic": 0.93, "Bader": 0.91}, "dipole_moment_D": 5.28, "highest_filled_level_eV": -5.67, "orbital_gap_eV": 4.67, "zero_point_energy_kJ_per_mol": 108.2, "entropy_at_298_K_J_per_mol_K": 252, "strongest_harmonic_infrared_bands_[cm⁻¹,km/mol]": [[173, 177], [824, 56], [1283, 378], [2915, 200], [2943, 229]], "atoms_Å": "Li 0.000 0.000 0.000; C -0.064 1.537 -2.513; O -0.033 0.824 -1.348; H -0.248 2.613 -2.348; H 0.884 1.472 -3.076; H -0.855 1.193 -3.202"}}], "notes_on_the_results": {"remarks": ["The dimer is bridged by 2 OMe."]}, "run_times": ["search over shapes, conformers and spins, with the learned potential OrbMol-v2, 2 runs (6 to 12 atoms): 17 to 77 s each on 4 vCPUs (AMD EPYC).", "PBE0-D3(BJ) relaxations and vibrations, in the DFT code, 2 runs (6 to 12 atoms): 43 to 86 s each on 4 vCPUs (AMD EPYC).", "single points in four functionals, with PBE0's charges and bond orders, in the DFT code, 2 runs (6 to 12 atoms): 27 to 72 s each on 4 vCPUs (AMD EPYC).", "CCSD(T) in a triple-zeta basis, and MP2 in a quadruple-zeta one, in the DFT code (12 atoms): 41 s on 16 vCPUs (Intel Xeon).", "CCSD(T) in a triple-zeta basis, and MP2 in a quadruple-zeta one, in the DFT code (6 atoms): 14 s on 4 vCPUs (AMD EPYC)."]}